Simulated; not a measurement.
{"formula": "AgV3O8", "space_group": "P2_1/m", "property": "Seebeck coefficient against doping and temperature", "of": {"carriers": "holes"}, "method": {"name": "Boltzmann equation at a constant relaxation time, on HSE06's bands with spin–orbit coupling, as our own script fitted them to its levels and r²SCAN's", "program": "The DFT code and BoltzTraP2 26.3.1", "known_error": "In our tests on 16 doped crystals with gaps under 1 eV in r²SCAN, it missed 66 measured coefficients by 20 μV/K in the median, and nine in ten by under 70. Our checks add no k-points between the lines that a note describes, so a value can occasionally be off by several times what they show, above all where many bands cross near an edge, as in a supercell."}, "notes": ["Each mass is that of one parabolic band with as many holes and the same conductivity or Seebeck coefficient.", "The values without an axis are for grains of all orientations side by side. In so low a symmetry the axes are the conductivity's principal ones, which are found anew at each doping and temperature.", "While one sign of carrier conducts, the coefficient depends on how the relaxation time changes with energy, and not on its length. The second set of values has scattering in proportion to the density of states, which in doped crystals missed measurements by more, nearly always falling short, and sometimes had the wrong sign.", "Doping only moves the Fermi level in the static crystal's bands, which is crude at 10²¹ per cm³. Phonon drag and polarons are left out, and whether the crystal can be so doped or so heated isn't calculated.", "The remaining notes are on the crystal's structure and ground state.", "r²SCAN puts Cu's and Ag's filled d levels too high, so such a compound's gap is typically 0.8 to 1.5 eV too narrow, and can close."], "caution": "Some of these results are doubtful; see the notes after them.", "values": {"net_doping_per_cm3": [1e+18, 1e+19, 1e+20, 1e+21], "seebeck_coefficient_microvolt_per_K": {"300 K": [767, 569, 370, 170], "600 K": [805, 606, 407, 206], "900 K": [828, 629, 431, 230]}, "seebeck_coefficient_with_scattering_by_density_of_states_microvolt_per_K": {"300 K": [752, 553, 355, 157], "600 K": [796, 598, 399, 199], "900 K": [823, 626, 427, 227]}, "seebeck_coefficient_by_axis_microvolt_per_K": {"best conducting": {"300 K": [769, 571, 372, 171], "600 K": [799, 600, 402, 199], "900 K": [815, 616, 418, 215]}, "second": {"300 K": [754, 556, 357, 158], "600 K": [807, 609, 410, 212], "900 K": [839, 641, 442, 244]}, "third": {"300 K": [783, 585, 386, 186], "600 K": [837, 639, 441, 243], "900 K": [876, 680, 482, 284]}}, "conductivity_over_relaxation_time_1e18_per_ohm_m_s": {"300 K": [0.0039, 0.039, 0.39, 3.6], "600 K": [0.0026, 0.026, 0.26, 2.4], "900 K": [0.0019, 0.018, 0.18, 1.7]}, "conductivity_over_relaxation_time_by_axis_1e18_per_ohm_m_s": {"best conducting": {"300 K": [0.0082, 0.082, 0.81, 7.6], "600 K": [0.0054, 0.053, 0.53, 4.9], "900 K": [0.0037, 0.037, 0.36, 3.4]}, "second": {"300 K": [0.0026, 0.026, 0.26, 2.3], "600 K": [0.0016, 0.016, 0.16, 1.5], "900 K": [0.0012, 0.012, 0.12, 1.1]}, "third": {"300 K": [0.00099, 0.0099, 0.099, 0.96], "600 K": [0.00078, 0.0078, 0.078, 0.75], "900 K": [0.00068, 0.0068, 0.068, 0.66]}}, "undoped_seebeck_coefficient_microvolt_per_K": {"900 K": -821}, "undoped_seebeck_coefficient_with_scattering_by_density_of_states_microvolt_per_K": {"900 K": -1152}, "undoped_seebeck_coefficient_by_axis_microvolt_per_K": {"best conducting": {"900 K": -1173}, "second": {"900 K": 1237}, "third": {"900 K": 597}}, "undoped_conductivity_over_relaxation_time_1e18_per_ohm_m_s": {"900 K": 4.9e-05}, "undoped_conductivity_over_relaxation_time_by_axis_1e18_per_ohm_m_s": {"best conducting": {"900 K": 0.00012}, "second": {"900 K": 1.6e-05}, "third": {"900 K": 7.3e-06}}, "undoped_carriers_of_each_sign_per_cm3": {"900 K": 4300000000000000.0}, "fermi_level_below_the_valence_band_top_eV": {"300 K": [-0.18, -0.12, -0.06, 0.01], "600 K": [-0.41, -0.29, -0.17, -0.04], "900 K": [-0.65, -0.47, -0.29, -0.1]}, "conductivity_mass_in_electron_masses": {"300 K": [7.2, 7.2, 7.3, 7.8], "600 K": [11, 11, 11, 12], "900 K": [15, 15, 15, 16]}, "seebeck_mass_in_electron_masses": {"300 K": [8.3, 8.3, 8.2, 7.3], "600 K": [5.6, 5.6, 5.5, 5.1], "900 K": [4.4, 4.4, 4.4, 4.1]}, "highest_power_factor_over_relaxation_time_1e10_W_per_m_K2_s": {"300 K": 11, "600 K": 10, "900 K": 9.1}, "doping_at_that_power_factor_per_cm3": {"300 K": 8e+20, "600 K": 1e+21, "900 K": 1e+21}, "seebeck_coefficient_at_that_power_factor_microvolt_per_K": {"300 K": 190, "600 K": 206, "900 K": 230}, "gap_of_these_bands_eV": 2.04}, "structure": {"cell": {"a": 7.245, "b": 3.559, "c": 12.131, "beta": 107.24}, "sites": [["Ag", "2e", 0.1879, 0.25, 0.184], ["V", "2e", 0.6839, 0.25, 0.042], ["V", "2e", 0.7395, 0.25, 0.3078], ["V", "2e", 0.8819, 0.25, 0.5766], ["O", "2e", 0.0456, 0.25, 0.4293], ["O", "2e", 0.1772, 0.25, 0.6742], ["O", "2e", 0.3983, 0.25, 0.9592], ["O", "2e", 0.524, 0.25, 0.2218], ["O", "2e", 0.6914, 0.25, 0.4484], ["O", "2e", 0.7823, 0.25, 0.6794], ["O", "2e", 0.8024, 0.25, 0.9473], ["O", "2e", 0.855, 0.25, 0.1752]], "relaxed_in": "r²SCAN", "starting_structure": "a calculated one from the Materials Project"}, "ground_state": {"method": "r²SCAN", "program": "dft", "energy_above_hull_meV_per_atom": 0, "magnetic_order": "none"}, "notes_on_the_results": {"notes": ["The holes are so heavy that they may hop rather than move in bands, which the calculation assumes.", "The bands are r²SCAN's, corrected by a fit to HSE06's own levels at 38 k-points. Near the edges the fit misses a point that is left out of it by about 1 meV, on average.", "The bands have a gap of 2.04 eV, against a gap of 0.92 eV in r²SCAN with spin–orbit coupling.", "Within 0.3 eV of their top, the valence bands have maxima at the zone-boundary point k = (0.5, 0.5, 0) (one valley, shared by 2 bands), at a point near k = (0.5, 0.38, 0) (2 valleys, 0.20 eV lower), at the zone-boundary point k = (0.5, 0.5, −0.5) (one valley, 0.21 eV lower) and at the zone-boundary point k = (0, 0, 0.5) (one valley, 0.28 eV lower). Here k is in the reciprocal axes of the conventional cell. Valleys with a barrier of under 15 meV between them count as one. Where two bands cross, the interpolation can make the crossing look like a valley.", "The sums count the calculated bands' states within 1.2 eV of the band edges, with BoltzTraP2's limit on the Fermi function's argument (fd._FD_XMAX) set to 60. For the second set, our script finds the mean squared velocity at each energy in bins of 0.005 meV, on up to eight randomly shifted k-meshes.", "BoltzTraP2 interpolated the bands from 574 k-points that symmetry leaves distinct, and misses further points near the edges by about 1 meV. The crystal's lattice planes lie up to 11.6 Å apart, so each k-point near a band edge was put on a line of 16 across the zone, at right angles to those planes. As a check, the sums were repeated with lines of half as many, and with a Fourier series that is smoother from one line to the next, each time with other random shifts. That changes the given tables of Seebeck coefficients and conductivities by 3% or less, with a coefficient's size taken as at least 86 μV/K and at most 500.", "The undoped values hang on the gap, and the coefficient above all on the assumption that electrons and holes have the same relaxation time. At 900 K they hold only for a perfect crystal, since a real one's defects can outnumber so few carriers. At 300 and 600 K so few carriers cross the gap that they aren't given.", "The highest power factor is sought among the dopings of 10¹⁷ to 10²¹ per cm³ that give the coefficient the carriers' own sign, and leave the Fermi level within 0.5 eV of the gap. At 600 and 900 K it is still rising at one of those limits."]}, "run_times": {"this_property": ["r²SCAN+SOC single point with band energies, 5 runs (24 atoms, 60 k-points): from 20 s to 38 s (both of those: bands at 8 k-points) on 16 vCPUs, summing to 2.5 min.", "Gaussian-process model of a hybrid's correction to the bands, 3 runs: 1 to 2 s each on 4 vCPUs (Intel Xeon), summing to 5 s.", "HSE06+SOC single point with band energies, 5 runs (24 atoms, 18 k-points, bands at 6 k-points, light settings): 62 s to 2.5 min each on 32 vCPUs, summing to 11 min.", "r²SCAN+SOC single point with band energies, 7 runs (24 atoms, 60 k-points): from 49 s (bands at 65 k-points) to 4.3 min (bands at 66 k-points) on 16 vCPUs (Intel Xeon), summing to 15 min.", "BoltzTraP2, band interpolation and Boltzmann transport, 3 runs (24 atoms, 12 bands): from 13 s (294 irreducible k-points) to 24 s (574 irreducible k-points) on 4 vCPUs (AMD EPYC), summing to 61 s.", "BoltzTraP2, band interpolation and search for valleys (24 atoms, 12 bands, 122 irreducible k-points): 3 s on 4 vCPUs (AMD EPYC).", "Together these used 10 vCPU-hours."]}}